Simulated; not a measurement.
{"subject": "Diffusion of one Co adatom on bare WC(0001), ending in W", "series": ["Adatoms on bare WC(0001), ending in W, in which the adatom changes", "Co adatoms on bare faces of compounds and semiconductors, in which the substrate changes"], "substrate": "The cell has W₄₈C₃₆ and one adatom, in 10.07 × 10.07 Å at 120°, and is 24.0 Å high. The slab was cut from the bulk crystal, with 7 atomic layers, and W outermost on both sides. The lowest 3 are held at the bulk's places. Its lattice constants are r²SCAN+rVV10's. The clean slab was relaxed in each semilocal method, also from one random shake, which found nothing lower by over 0.02 eV.", "method": {"r²SCAN+rVV10": "Plane-wave PAW in the DFT code, with a cutoff of 510 eV (the middle of a smooth one), 3 × 3 k-points centred on Γ, Gaussian smearing of 0.15 eV extrapolated to zero, and a dipole correction. Spin is collinear, with a free moment. Each site and saddle is converged to 0.03 eV/Å on DFT's own forces, and each saddle's DFT curvature along its path is negative or nearly zero, unless a doubt says otherwise. Forces had an SCF tolerance of 1e-6 eV an atom, which is looser than the default. Each energy had the default, and the program's search for lower electronic states.", "rev-vdW-DF2": "Converged in the same way in the same cell, with a cutoff of 420 eV. Its points began at r²SCAN+rVV10's, and it had no search of its own for other sites or paths.", "RPBE": "Converged in the same way in the same cell, with a cutoff of 420 eV. Its points began at r²SCAN+rVV10's, and it had no search of its own for other sites or paths.", "search": "The learned potential PET-OMat-S v1.0.0, corrected to this case's 15 r²SCAN+rVV10 points, proposed the structures. From 6 unlike places it found 2 sites and traced 2 paths between sites. Exchange with the surface's atoms isn't covered. Every energy here is DFT's, but which sites a saddle joins, and the stability of each point in other directions, rest on that corrected potential.", "left_out": "The energies have no zero-point or thermal part, and no spin–orbit coupling. The cell is neutral, and the surface has no defects but those named."}, "known_errors": ["Against 87 measured barriers on flat faces, mostly of metals, r²SCAN+rVV10's median error is 26% (0.08 eV), more often too high than too low, which misses our mark of 20%. Between cases that share an adatom or a substrate and differ by over 0.1 eV, it has the right order in 169 of 186 pairs, with a mean error of 47% of the mean difference. The measurements have errors too, and those of different laboratories sometimes differ severalfold. Only 9 of them aren't on metals (Ge(001), Si(001), TiO2(110), graphene), and there the median error is 31% (0.09 eV), or 26% in PBEsol.", "Against 26 measured adsorption energies of metal atoms, nearly all on metals, r²SCAN+rVV10's median error is 26% (0.53 eV; always guessing the measured median gives 15%), and it binds too strongly in 21. That misses our mark of 10%.", "A harder search from other starts, begun on another potential, was made for 19 random cases of this sort (4 slower ones, on the less symmetric faces above all, had not ended, and may do worse). It changed 1 of 18 barriers by over 0.03 eV (+0.12 eV), and 3 more had a value in only one of the searches. Rearranged structures are only met by chance, and it met one over 0.1 eV below the usual search's lowest in 4 of those cases. In one its lowest site was 0.1 eV (3%) lower.", "Thicker or wider slabs of this sort weren't tried with an adatom."], "meanings": "An adsorption energy is from the clean slab and the free atom, and is negative where the atom binds. A barrier for hopping is the highest saddle on the lowest route that was found from the adatom's lowest site to a copy of it, less that site's energy. A structure counts as rearranged, and not as a site, if an atom of the slab has left its place, or if the adatom lies over 2 Å below where it would touch the slab from above (by covalent radii).", "energies_eV": {"barrier for hopping, in the easiest direction": {"r²SCAN+rVV10": 0.403, "rev-vdW-DF2": 0.457, "RPBE": 0.407}, "adsorption energy": {"r²SCAN+rVV10": -4.437, "rev-vdW-DF2": -4.718, "RPBE": -3.966}}, "agreement_between_methods": ["The barrier for hopping spans 0.054 eV among these 3 methods, or 13% of their mean size.", "The adsorption energy spans 0.752 eV among these 3 methods, or 17% of their mean size.", "They agree on the sign of each energy that more than one of them gives."], "rates_per_second": {"about": "At 25, 100, 250 and 400 °C, for crossing one copy of that saddle from the site that its barrier counts from, by transition-state theory with no tunnelling or recrossing. Every method takes r²SCAN+rVV10's prefactors, which treat the adatom alone, on a held slab, as a quantum harmonic oscillator. The prefactors haven't been checked against measurements, and an error of 0.1 eV in a barrier changes a rate 49-fold at 25 °C and 5.6-fold at 400 °C.", "hopping, in the easiest direction": {"prefactor": "3.6e12, 3.5e12, 3.5e12, 3.5e12 (from vibrations of 3.7, 3.7 and 6.6 THz at the site, and 4.3 and 5.9 THz across the saddle)", "r²SCAN+rVV10": "5.5e5, 1.3e7, 4.6e8, 3.4e9", "rev-vdW-DF2": "6.7e4, 2.4e6, 1.4e8, 1.3e9", "RPBE": "4.7e5, 1.1e7, 4.2e8, 3.1e9", "fastest_over_slowest": "8.2, 5.4, 3.3, 2.5"}}, "routes_in_r²SCAN+rVV10": {"barrier for hopping, in the easiest direction": "Routes of this height span the whole plane. On the corrected potential one of them has 2 moves, of 1.7 and 1.7 Å, and advances by (0.0, 2.9) Å."}, "sites_and_saddles_in_r²SCAN+rVV10": {"lowest site": {"nearest_neighbours_A": "3 W at 2.48", "height_over_the_clean_slab's_outermost_atom_A": 1.81, "most_displaced_atom_of_the_slab": "W, by 0.05 Å", "adatom's_Bader_charge_e": -0.2, "adatom's_Hirshfeld_moment_muB": 1.79, "cell's_moment_muB": 1.76, "change_in_the_work_function_eV": -0.65, "atoms_around_the_adatom_A": "Co 0.00 0.00 0.00; W 0.86 -1.49 -1.78; W 0.86 1.49 -1.78; W -1.72 0.00 -1.78; C 0.00 0.00 -3.13; W 3.35 0.00 -1.80; W -1.68 -2.90 -1.80; W -1.68 2.90 -1.80"}, "saddle of the hop": {"energy_over_the_lowest_site_eV": 0.403, "nearest_neighbours_A": "1 W at 2.40, 1 W at 2.42", "height_over_the_clean_slab's_outermost_atom_A": 1.87, "most_displaced_atom_of_the_slab": "W, by 0.06 Å", "adatom's_Bader_charge_e": -0.18, "adatom's_Hirshfeld_moment_muB": 1.97, "cell's_moment_muB": 1.96, "change_in_the_work_function_eV": -0.71, "adatom's_rough_share_of_the_motion_along_the_path": 0.97, "atoms_around_the_adatom_A": "Co 0.00 0.00 0.00; W -0.19 1.50 -1.87; W -0.17 -1.53 -1.87; W 2.32 -0.03 -1.83; W -2.69 -0.01 -1.84; C -1.02 -0.02 -3.21; C 1.50 1.44 -3.22; C 1.50 -1.48 -3.23; W 2.34 2.90 -1.88"}, "other site 1": {"energy_over_the_lowest_site_eV": 0.304, "nearest_neighbours_A": "3 W at 2.54", "height_over_the_clean_slab's_outermost_atom_A": 1.9, "most_displaced_atom_of_the_slab": "W, by 0.03 Å", "adatom's_Bader_charge_e": -0.18, "adatom's_Hirshfeld_moment_muB": 2.0, "cell's_moment_muB": 2.18, "change_in_the_work_function_eV": -0.75, "atoms_around_the_adatom_A": "Co 0.00 0.00 0.00; W -0.85 1.48 -1.88; W -0.85 -1.48 -1.88; W 1.70 0.00 -1.88; C -1.68 0.00 -3.24; C 0.84 1.45 -3.24; C 0.84 -1.45 -3.24; W -3.37 0.00 -1.89; W 1.69 2.92 -1.90; W 1.69 -2.92 -1.90"}}, "clean_surface": {"work_function_eV": {"r²SCAN+rVV10": 5.18, "rev-vdW-DF2": 5.11, "RPBE": 4.81}, "top_layer's_d_band_centre_from_the_Fermi_level_eV": {"r²SCAN+rVV10": {"W": 0.45}}}, "free_atom": {"moment_muB": {"r²SCAN+rVV10": 3.0, "rev-vdW-DF2": 3.0, "RPBE": 3.0}}, "run_times": ["r²SCAN+rVV10 relaxation of a clean slab (84 atoms): 477 s on 16 vCPUs (Intel Xeon).", "search for sites and paths on the learned potential PET-OMat-S v1.0.0 (85 atoms): 87 s on 8 vCPUs (AMD EPYC).", "r²SCAN+rVV10 single points that steer the search in the DFT code, 3 runs (85 atoms): 176 to 273 s each on 16 vCPUs (AMD EPYC 9755, Intel Xeon).", "search for sites and paths on the learned potential PET-OMat-S v1.0.0, corrected to the DFT points so far, 2 runs (85 atoms): 102 to 120 s each on 8 vCPUs (AMD EPYC, Intel Xeon).", "r²SCAN+rVV10 points that settle a minimum, and its search for lower states, in the DFT code, 2 runs (85 atoms): 423 to 471 s each on 16 vCPUs (AMD EPYC).", "r²SCAN+rVV10 points that settle a saddle, and its search for lower states, in the DFT code (85 atoms): 1,262 s on 16 vCPUs (AMD EPYC).", "r²SCAN+rVV10 single point of a clean slab, with the search for lower states, in the DFT code (84 atoms): 702 s on 16 vCPUs (AMD EPYC 9755).", "r²SCAN+rVV10 states of a free atom in the DFT code (1 atoms): 152 s on 8 vCPUs (AMD EPYC).", "r²SCAN+rVV10 single points for the adatom's vibrations in the DFT code, 2 runs (85 atoms): 471 to 762 s each on 16 vCPUs (AMD EPYC).", "rev-vdW-DF2 relaxation of a clean slab, 2 runs (84 atoms): 36 to 369 s each on 16 vCPUs (AMD EPYC).", "rev-vdW-DF2 single point of a clean slab, with the search for lower states, in the DFT code (84 atoms): 295 s on 16 vCPUs (AMD EPYC).", "rev-vdW-DF2 states of a free atom in the DFT code (1 atoms): 109 s on 8 vCPUs (AMD EPYC).", "rev-vdW-DF2 points that settle a minimum, and its search for lower states, in the DFT code, 2 runs (85 atoms): 411 to 1,065 s each on 16 vCPUs (AMD EPYC, Intel Xeon).", "rev-vdW-DF2 points that settle a saddle, and its search for lower states, in the DFT code (85 atoms): 368 s on 16 vCPUs (AMD EPYC).", "RPBE relaxation of a clean slab, 2 runs (84 atoms): 22 to 275 s each on 16 vCPUs (AMD EPYC).", "RPBE single point of a clean slab, with the search for lower states, in the DFT code (84 atoms): 259 s on 16 vCPUs (AMD EPYC).", "RPBE states of a free atom in the DFT code (1 atoms): 30 s on 8 vCPUs (AMD EPYC).", "RPBE points that settle a minimum, and its search for lower states, in the DFT code, 2 runs (85 atoms): 227 to 365 s each on 16 vCPUs (AMD EPYC, Intel Xeon).", "RPBE points that settle a saddle, and its search for lower states, in the DFT code (85 atoms): 443 s on 16 vCPUs (AMD EPYC)."]}